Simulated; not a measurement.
{"formula": "BaAgP3O9", "space_group": "P2_12_12_1", "property": "doping limits", "method": {"name": "r²SCAN supercells of the charged native defects, at one k-point, corrected for their size, and set against HSE06's band edges", "program": "VASP 6.6.1, with our DFT code for the band edges and the permittivity, and pydefect 0.10.1 for the correction", "known_error": "Where two crystals' limits differed by 0.75 eV or more, the one with the lower value had reached the higher measured carrier density in 26 of 26 p-type pairs, mostly against three oxides, and 36 of 47 n-type ones, and in wide gaps the limits can be too hopeful by 0.7 eV or more."}, "notes": ["The limits are from vacancies of Ag, Ba, P and O; the vacancy of a whole P₃O₉ ion; interstitial Ag, Ba, P and O; the antisites O on Ag, O on Ba, O on P, Ag on O, Ba on O, Ba on Ag, P on O, P on Ag and Ag on Ba. Of the sites of O, only three were calculated. Net charges are in brackets, with any spin. With its electrons paired, each is taken at its usual charges, or, if it has none, at growing charges of both signs, up to one that is too great for it, and beyond 4 only as far as its ions' full charges lead. Unpaired electrons are tried where one of those states has a level for them. A listed state needn't be the defect's stable one anywhere in the gap, and at a high charge may include carriers that the host traps beside it. No molecular ion was calculated as an interstitial. The supercell has 112 atoms, and its images lie 11.8 Å apart. There, at one mean-value k-point, away from Γ, VASP relaxed 139 defect structures with PBEsol, and then, with r²SCAN, each defect's best at each charge that it held. A relaxation stops, often at its first step in the second functional, once it is predicted to gain under 4 meV more in the first or 8 meV in the second, and that gain is counted. One that runs out of steps may have up to 50 meV left. The size correction (after Kumagai and Oba) uses a static permittivity of 6.3 to 7.2 by axis.", "A limit is the Fermi level at which the first of these native defects costs nothing, and says nothing of whether a dopant dissolves or is shallow.", "Aligned by the mean electrostatic potential, HSE06's valence-band top lies 1.03 eV below r²SCAN's, and its conduction-band bottom 0.46 eV above r²SCAN's, whose gap is 3.65 eV with the supercell's settings. HSE06 can make a gap this wide too narrow, and both limits too hopeful. In our tests the limits were up to 0.7 eV too hopeful in main-group oxides and nitrides, and the gaps fell shortest in salts, while those of titanates and a tantalate were about right. The chemical potentials are bounded by the crystal's competing phases, calculated in our DFT code with r²SCAN at 0 K, and by O₂ at 1000 K and 1 bar, with free energies from CODATA and the NIST-JANAF tables. Any lower form of its own formula is ignored.", "The remaining notes are on the crystal's structure and ground state.", "r²SCAN puts Cu's and Ag's filled d levels too high, so such a compound's gap is typically 0.8 to 1.5 eV too narrow, and can close."], "values": {"host_band_gap_eV": 5.13, "p_type_limit_above_valence_band_eV": null, "n_type_limit_below_conduction_band_eV": null, "growth_for_these_limits": "the best for each doping", "are_only_lower_bounds": true}, "structure": {"cell": {"a": 5.91, "b": 11.113, "c": 12.358}, "sites": [["Ag", "4a", 0.1029, 0.0166, 0.3665], ["Ba", "4a", 0.0958, 0.3904, 0.4187], ["P", "4a", 0.0896, 0.2956, 0.6854], ["P", "4a", 0.1055, 0.6537, 0.6432], ["P", "4a", 0.1113, 0.9138, 0.6317], ["O", "4a", -0.0075, 0.0627, 0.9308], ["O", "4a", 0.0139, 1.001, 0.5526], ["O", "4a", 0.0837, 0.1797, 0.763], ["O", "4a", 0.0766, 0.4021, 0.7732], ["O", "4a", 0.1062, 0.7815, 0.5806], ["O", "4a", 0.1154, 0.7979, 0.886], ["O", "4a", 0.1633, 0.0587, 0.1796], ["O", "4a", 0.1733, 0.3673, 0.1978], ["O", "4a", 0.1886, 0.6994, 0.1287]], "relaxed_in": "r²SCAN", "starting_structure": "a measured one from the Crystallography Open Database"}, "ground_state": {"method": "r²SCAN", "program": "our DFT code", "energy_above_hull_meV_per_atom": 0, "magnetic_order": "none"}, "notes_on_the_results": {"notes": ["p-type limit: not settled, since a calculation gave no energy for the O vacancy (2+), interstitial P (5+) and P on Ag (4+), which might pin first. The structures that did settle put it at 0.28 eV or more, counted from the valence-band top into the gap. With the Fermi level at that value, interstitial Ag (+) costs nothing. This is with chemical potentials, counted from the elements at 0 K, of −0.47 eV for Ag, −8.50 eV for Ba, −4.77 eV for P and −1.10 eV for O, in equilibrium with O₂ gas at 1000 K and 1 bar, solid AgPO₃ from the Materials Project and solid Ba₂P₆O₁₇ from the Materials Project.", "In that growth, with the Fermi level at the valence-band top, the formation energies, in the order in which the donors would pin it, are −0.28 eV for interstitial Ag (+), 0.13 eV for Ba on Ag (+), 0.57 eV for interstitial Ba (2+), 1.61 eV for the P₃O₉ vacancy (3+), 3.89 eV for Ba on O (2+), 2.17 eV for Ag on O (+), 4.59 eV for the P₃O₉ vacancy (2+, spin 1/2), 6.78 eV for P on O (2+, spin 1/2), 3.77 eV for interstitial Ba (+, spin 1/2), 7.17 eV for Ba on O (+, spin 1/2) and 7.67 eV for P on O (+). Interstitial Ag (+) has 4 O at 2.32 to 2.59 Å.", "n-type limit: not settled, since a calculation gave no energy for interstitial O (2−), which might pin first. The structures that did settle put it at 2.92 eV or more, counted from the conduction-band bottom into the gap. With the Fermi level at that value, Ag on Ba (−) costs nothing. This is with chemical potentials, counted from the elements at 0 K, of 0.00 eV for Ag, −7.54 eV for Ba, −2.45 eV for P and −2.03 eV for O, in equilibrium with elemental Ag, solid BaP₂O₆ from the Materials Project and solid Ba₂P₆O₁₇ from the Materials Project.", "In that growth, with the Fermi level at the conduction-band bottom, the formation energies, in the order in which the acceptors would pin it, are −2.92 eV for Ag on Ba (−), −2.76 eV for the Ag vacancy (−), −5.10 eV for the Ba vacancy (2−), −6.08 eV for O on Ag (3−), −7.15 eV for O on Ba (4−), −4.59 eV for O on Ba (3−, spin 1/2), −0.92 eV for O on Ba (2−), −1.54 eV for the P vacancy (4−, spin 1/2), −1.30 eV for the P vacancy (5−), 0.46 eV for O on P (5−), 0.57 eV for O on P (4−, spin 1/2), 1.57 eV for O on P (3−), 2.07 eV for Ag on O (3−), 2.35 eV for P on O (3−), 2.23 eV for Ag on O (2−, spin 1/2), 1.40 eV for O on Ag (−), 2.90 eV for P on O (2−, spin 1/2), 3.24 eV for O on P (2−, spin 1/2), 2.50 eV for Ag on O (−), 3.25 eV for P on O (−), 7.48 eV for Ba on O (2−), 6.26 eV for O on P (−) and 7.75 eV for Ba on O (−, spin 1/2). Where a defect costs more at a greater charge, by these energies it never takes that charge with the Fermi level in the gap. For a lower form of the P vacancy (5−), a lower form of O on Ag (−), O on P (7−), a lower form of Ba on O (2−) and Ba on O (4−) there is only a rough estimate from PBEsol, by which each would pin the Fermi level later. Ag on Ba (−) has 7 O at 2.43 to 3.10 Å, where Ba had 8 O at 2.71 to 3.06 Å (of which 1 O is now 3.34 Å away).", "O on Ag (3+), O on Ba (2+), O on Ba (+), O on P (+), P on O (3+), the Ba vacancy (−), O on Ag (2−) and O on Ba (−) are left out, since each doesn't hold that charge here, and takes electrons from the valence band or from distant atoms. O on Ag (+), O on Ag (2+), Ag on O (3+) and Ba on O (4+) are left out, since each gave no energy, so a limit may in truth lie deeper in the gap. Whether a defect holds a charge was tested only in PBEsol or r²SCAN, so a state that is left out might be held with the Fermi level between r²SCAN's band edge and HSE06's. One of the runs for each of O on Ag (3+), O on Ba (2+), O on P (+), P on O (+), P on O (3+) and O on P (−) gave no usable energy, so a cheaper form may have been missed."]}, "run_times": {"this_property": ["Our DFT code, r²SCAN single point (56 atoms, 12 k-points): 60 s on 4 vCPUs (AMD EPYC).", "Our DFT code, HSE06 single point with band energies (56 atoms, 8 k-points, bands at 1 k-point): 4.8 min on 32 vCPUs (AMD EPYC).", "Our DFT code, r²SCAN single point with band energies (56 atoms, 45 k-points, bands at 4 k-points): 41 s on 16 vCPUs (AMD EPYC).", "Our DFT code, r²SCAN DFPT Γ-point phonons, permittivity and Born charges with their ground state (56 atoms, 12 k-points, further k-points of its own for the field's response): 6.8 min on 16 vCPUs (AMD EPYC).", "pydefect, finite-size charge corrections, 147 runs: 2 to 4 s each on 4 vCPUs, summing to 6.5 min.", "Our DFT code, r²SCAN DFPT permittivity and Born charges with their ground state (56 atoms, 12 k-points, further k-points of its own for the field's response): 79 s on 16 vCPUs (AMD EPYC).", "Our DFT code, RPA@r²SCAN dielectric matrix at one q-point with its ground state (56 atoms, 2 k-points, 3,386 empty bands, 100 eV screening cutoff): 6.4 min on 16 vCPUs (AMD EPYC).", "Our DFT code, DD-RSH-CAM single point (56 atoms, 8 k-points): 4.7 min on 32 vCPUs (AMD EPYC).", "Our DFT code, DD-RSH-CAM's screened stand-in single point with band energies (56 atoms, 8 k-points, bands at 1 k-point): 5.7 min on 32 vCPUs (AMD EPYC).", "Its runs, timed or not, include those on the perfect crystal, and any on an element, but not those behind its hull of competing phases."]}}